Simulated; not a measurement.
{"formula": "KMgCoCl6", "space_group": "P312", "property": "Bader charges", "method": {"name": "r²SCAN+U+rVV10 (U = 2.3 eV on Co), with Bader's analysis of the density", "program": "our DFT code", "known_error": "In our tests on over 100 crystals, our DFT code's and VASP's mean charges of an element differed by 0.01 e in the median, and by about 0.3 e at most, in perchlorates, where our DFT code's match a calculation with all the electrons."}, "notes": ["A Bader charge is not an oxidation state: in a salt it's usually smaller, and in an alloy it also counts how the atoms share the space.", "Our own script averages the atoms' charges, and gives any maximum of the density on a bond between two like atoms of a non-metal or metalloid to those atoms.", "The remaining notes are on the crystal's structure and ground state.", "In a compound of low-spin Fe, Co or Ni without moments, the gap in r²SCAN+U+rVV10 can be too wide as well as too narrow."], "structure": {"cell": {"a": 6.167, "c": 6.824}, "sites": [["K", "1a", 0, 0, 0], ["Mg", "1d", "1/3", "2/3", 0.5], ["Co", "1f", "2/3", "1/3", 0.5], ["Cl", "6l", 0.378, 0.0259, 0.6939]], "relaxed_in": "r²SCAN+U+rVV10 (U = 2.3 eV on Co)", "starting_structure": "a calculated one from the Alexandria database"}, "values": {"mean_charges_e": {"K": 0.88, "Mg": 1.73, "Co": 1.22, "Cl": -0.64}, "mean_basin_volumes_Å3": {"K": 21.6, "Mg": 5.4, "Co": 8.7, "Cl": 30.1}}, "ground_state": {"method": "r²SCAN+U+rVV10", "program": "our DFT code", "energy_above_hull_meV_per_atom": 80, "magnetic_order": "none"}, "notes_on_the_results": {"notes": ["The basins leave out 4% of the cell, where the density is under 0.001 electrons per bohr³."]}, "run_times": {"this_property": ["Our DFT code, r²SCAN+U+rVV10 single point with Bader charges (9 atoms, 180 k-points): 46 s on 4 vCPUs (Intel Xeon)."]}}